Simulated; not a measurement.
{"material": "amorphous SiO₂/largely crystalline HfO₂ with an oxide layer of 50% Ga and 50% Yb", "family": "dipole layers between amorphous silica and largely crystalline hafnia", "design": {"dopant": "Ga", "codopant": "Yb", "share": 50}, "added_cations_1e14_per_cm2": {"Ga": 3.63, "Yb": 3.63}, "method": "Learned potentials made this structure. NEP89 quenched the two films, and PET-MAD relaxed them, and then, with every mass set to 25 u, melted the middle of the stack at 5000 K, held it at 3200 K for 4.5 ps, cooled it to 1400 K in 9 ps and then to 100 K, and relaxed it. r²SCAN in VASP at 420 eV (PAW, Γ point, dipole correction) then relaxed it for up to 12 steps, towards 0.12 eV/Å. Atoms tagged 0 stayed where the potentials put them, and those tagged 2 moved as one body. A threshold shift is the vacuum step of a blank, which is the same stack with a layer of HfO₂, less this stack's. The learned potential is poor for open 4f shells, so it melted Lu in place of Yb, and only the DFT relaxation tells the two apart. There Yb is trivalent, with its 4f electrons held in the core, so their levels are left out of the gap. Our DFT code has no PAW file of Eu, Gd or Yb with 4f in the core, so VASP calculated these cells. The undoped ones are our DFT code's.", "check_against_measurements": "This method missed its check: for six elements, differences between mean shifts were 0.32 V off, where 0.25 was allowed and predicting no change gives 0.44. That supports a large change's direction, and not its size. The other quantities are unchecked. No measured shift was compared for Ga. No measured shift was compared for Yb.", "limits": "There is no silicon channel, gate metal or fixed charge, and the layer was put at the interface by hand. The potentials have no explicit long-range electrostatics. PET-MAD's energies favour large dipoles more than r²SCAN's do, so it probably exaggerates differences between layers. The slab's free faces can set its gap. The melt's height is fixed by an assumed volume for each oxide, which the added thickness mostly repeats.", "note": "This is one small glass. Its step scatters from glass to glass by 0.6 to 1.2 V, depending on the layer, so only the mean of many is a prediction. A state's shares are of its weight inside VASP's PAW spheres, and another division would give other shares.", "zero_of_the_shifts": "The blank only adds HfO₂ to HfO₂, which should shift nothing, yet its vacuum step lies 0.26 ± 0.05 V from that of the stack with no layer, for an unknown cause. So the zero of these shifts is unsure by about that much, and those from the blank were mostly more negative than the measured ones.", "threshold_shift_of_all_cells_V": {"mean": 0.029, "standard_error": 0.077, "cells": 128, "mean_from_the_stack_with_no_layer": 0.294}, "r2SCAN": {"vacuum_step_hafnia_less_silica_eV": -0.868, "slab_gap_eV": 4.523, "highest_filled_state_shares": {"Si": 0.0, "O": 0.94, "Hf": 0.04, "Ga": 0.01, "Yb": 0.01}, "lowest_empty_state_shares": {"Si": 0.03, "O": 0.32, "Hf": 0.43, "Ga": 0.14, "Yb": 0.08}, "threshold_shift_V": -1.049, "largest_force_left_eV_per_angstrom": 0.251, "dopants": {"Ga": {"effective_coordination_number": 4.02, "oxygen_bond_angstrom": 1.86, "share_of_its_oxygens_on_Si": 0.59, "share_of_its_oxygens_on_Hf": 0.47}, "Yb": {"effective_coordination_number": 4.92, "oxygen_bond_angstrom": 2.193, "share_of_its_oxygens_on_Si": 0.67, "share_of_its_oxygens_on_Hf": 0.4}}, "Si_O_Si_bridges": 37, "oxygens_on_one_Si": 22, "O_O_bonds": 0}, "structure_from_the_learned_potentials": {"cell_angstrom": [10.5, 10.5, 28.0], "elements": "Si Si O O Si O Si O O O O O Si O O O Si O O O O Si O O Si O O O O O Si O O O O O O Si O O Si O O O Si O O O O O O Si O Si O O O Si O Si Si O Si Si Si Si Si O Si O Si O O O O Hf O Hf O O Hf O O Hf Hf Hf O Hf Hf O Hf O O O O O O O O Hf Hf O O O Hf Hf O Hf O O O O O Hf O O Hf Hf O O O Hf O O O O O Hf O O O Hf Hf O O O O Hf Hf Hf O O O O Ga O Yb O Yb Ga O Ga O Yb O O Yb O O O O O Ga O", "tags": "11101100101010010100111100111001100011101110011100100000011110100000011022212222111112112111122221212221221222112112221111211121112221221121212111111111111111111111", "positions_angstrom": [[0.266, 7.486, 10.991], [9.829, 7.68, 14.023], [0.779, 9.04, 10.737], [8.092, 8.083, 7.476], [0.146, 2.456, 8.796], [5.904, 0.344, 15.661], [3.524, 4.917, 7.502], [3.116, 3.634, 6.557], [0.083, 0.978, 9.558], [4.098, 6.416, 5.01], [3.245, 1.595, 14.55], [0.769, 2.7, 5.581], [9.708, 3.138, 14.364], [2.774, 8.664, 5.98], [2.64, 6.227, 7.143], [7.554, 1.413, 9.493], [5.498, 5.743, 5.642], [8.285, 4.835, 11.196], [1.29, 6.825, 5.054], [4.812, 10.078, 5.574], [4.122, 6.097, 11.052], [4.028, 0.486, 9.32], [9.625, 7.332, 9.809], [5.425, 8.235, 12.174], [6.309, 0.128, 5.768], [5.06, 5.32, 7.149], [4.1, 10.357, 12.838], [5.84, 5.755, 12.971], [3.328, 4.494, 8.996], [6.863, 2.955, 7.211], [2.055, 2.389, 6.537], [5.051, 1.79, 8.876], [2.719, 3.987, 11.578], [10.346, 6.828, 7.395], [1.585, 2.335, 8.095], [8.13, 5.674, 8.489], [0.003, 3.433, 12.985], [7.798, 0.887, 11.041], [6.542, 0.183, 11.755], [6.619, 6.899, 5.586], [0.106, 0.012, 10.88], [3.765, 9.362, 17.214], [6.206, 4.128, 9.96], [3.594, 10.123, 8.009], [2.75, 7.057, 5.749], [10.148, 7.265, 12.464], [6.615, 6.647, 10.479], [9.014, 10.332, 11.155], [6.418, 1.572, 5.009], [9.166, 7.465, 5.154], [8.199, 2.254, 11.828], [3.431, 10.082, 6.403], [10.021, 4.987, 5.644], [7.791, 7.989, 5.869], [2.642, 0.963, 6.039], [6.151, 4.342, 5.035], [6.517, 0.387, 7.353], [5.505, 6.708, 11.666], [1.498, 6.413, 10.961], [2.694, 5.631, 11.795], [5.184, 9.788, 11.791], [9.66, 3.036, 7.564], [7.352, 5.305, 9.912], [9.029, 7.041, 8.316], [10.364, 6.546, 5.784], [6.956, 3.012, 5.578], [6.589, 1.735, 8.239], [8.534, 3.008, 5.182], [9.867, 3.431, 5.989], [8.591, 6.759, 14.542], [6.872, 0.476, 16.912], [7.341, 9.453, 5.316], [5.926, 7.552, 22.985], [8.318, 9.301, 20.978], [3.118, 0.551, 22.932], [4.298, 3.399, 10.277], [5.597, 2.302, 21.174], [9.735, 0.548, 21.463], [5.925, 0.552, 22.985], [3.068, 9.303, 20.976], [5.329, 7.983, 17.518], [4.015, 0.575, 19.427], [1.817, 4.055, 19.088], [8.377, 2.443, 18.9], [2.924, 2.257, 18.818], [7.069, 9.301, 22.562], [4.686, 5.926, 17.49], [0.105, 0.568, 16.885], [4.484, 7.552, 21.458], [8.466, 0.07, 16.834], [8.488, 9.196, 18.698], [0.848, 0.668, 12.234], [1.589, 0.575, 18.415], [5.597, 5.801, 21.173], [3.068, 2.303, 20.976], [0.676, 0.548, 22.988], [3.068, 5.805, 20.976], [1.832, 2.708, 16.839], [8.366, 4.053, 22.937], [5.629, 3.968, 17.591], [1.821, 5.799, 22.563], [5.925, 4.053, 22.987], [0.346, 9.3, 21.175], [9.836, 2.377, 17.518], [7.07, 5.801, 22.563], [1.821, 2.299, 22.563], [7.032, 4.091, 19.119], [7.07, 2.301, 22.564], [0.676, 4.05, 22.991], [3.116, 4.051, 22.931], [1.853, 7.633, 18.653], [4.288, 7.678, 19.306], [8.318, 2.303, 20.979], [0.565, 7.315, 17.074], [0.547, 7.452, 15.106], [3.118, 7.552, 22.934], [9.733, 7.549, 21.463], [4.484, 4.053, 21.459], [9.168, 0.548, 19.358], [2.859, 6.019, 13.346], [4.316, 4.06, 19.268], [8.211, 5.791, 18.788], [0.346, 5.8, 21.176], [4.684, 4.113, 15.545], [1.86, 5.658, 17.085], [9.443, 7.481, 19.38], [0.345, 2.3, 21.178], [3.054, 5.825, 18.793], [9.589, 4.133, 19.275], [7.188, 7.455, 18.251], [0.677, 7.549, 22.988], [1.822, 9.298, 22.562], [9.733, 4.049, 21.464], [9.696, 5.873, 17.314], [8.367, 7.552, 22.938], [8.367, 0.55, 22.936], [1.305, 10.36, 15.426], [2.792, 9.48, 18.915], [4.485, 0.553, 21.46], [0.488, 4.097, 17.553], [5.596, 9.302, 21.172], [10.266, 9.133, 17.556], [8.318, 5.804, 20.978], [6.493, 9.815, 18.051], [9.598, 3.548, 11.438], [4.962, 2.756, 12.103], [2.959, 1.793, 12.511], [8.14, 3.716, 14.258], [4.44, 6.036, 14.692], [3.401, 2.814, 15.826], [6.886, 2.013, 17.567], [8.549, 5.251, 15.519], [7.308, 5.018, 16.832], [6.744, 3.785, 12.595], [10.19, 4.193, 15.519], [0.043, 3.548, 9.948], [4.056, 10.081, 15.132], [4.976, 7.91, 15.514], [9.515, 9.268, 13.943], [9.926, 1.594, 14.83], [3.167, 1.483, 10.282], [4.681, 9.848, 10.242], [0.202, 0.113, 13.951], [4.323, 2.341, 17.386]]}, "structure_after_r2SCAN": {"cell_angstrom": [10.5, 10.5, 28.0], "elements": "Si Si O O Si O Si O O O O O Si O O O Si O O O O Si O O Si O O O O O Si O O O O O O Si O O Si O O O Si O O O O O O Si O Si O O O Si O Si Si O Si Si Si Si Si O Si O Si O O O O Hf O Hf O O Hf O O Hf Hf Hf O Hf Hf O Hf O O O O O O O O Hf Hf O O O Hf Hf O Hf O O O O O Hf O O Hf Hf O O O Hf O O O O O Hf O O O Hf Hf O O O O Hf Hf Hf O O O O Ga O Yb O Yb Ga O Ga O Yb O O Yb O O O O O Ga O", "tags": "11101100101010010100111100111001100011101110011100100000011110100000011022212222111112112111122221212221221222112112221111211121112221221121212111111111111111111111", "positions_angstrom": [[0.173, 7.653, 10.993], [9.556, 8.142, 13.944], [0.727, 9.18, 10.683], [8.092, 8.083, 7.476], [0.141, 2.491, 8.781], [5.621, 0.953, 15.409], [3.524, 4.917, 7.502], [3.116, 3.634, 6.557], [-0.002, 1.009, 9.467], [4.098, 6.416, 5.01], [2.992, 2.039, 14.378], [0.769, 2.7, 5.581], [9.6, 3.594, 14.258], [2.774, 8.664, 5.98], [2.64, 6.227, 7.143], [7.503, 1.49, 9.523], [5.498, 5.743, 5.642], [8.166, 4.998, 11.165], [1.29, 6.825, 5.054], [4.812, 10.078, 5.574], [3.968, 6.42, 10.93], [3.994, 0.548, 9.284], [9.56, 7.424, 9.8], [5.358, 8.408, 12.16], [6.309, 0.128, 5.768], [5.06, 5.32, 7.149], [3.945, 10.584, 12.751], [5.731, 5.922, 12.794], [3.274, 4.552, 8.999], [6.863, 2.955, 7.211], [2.055, 2.389, 6.537], [5.024, 1.836, 8.815], [2.719, 4.173, 11.521], [10.346, 6.828, 7.395], [1.585, 2.335, 8.095], [8.13, 5.674, 8.489], [-0.074, 3.78, 12.882], [7.734, 1.013, 11.087], [6.472, 0.342, 11.811], [6.619, 6.899, 5.586], [0.021, 0.13, 10.834], [3.526, 9.909, 17.033], [6.117, 4.238, 9.935], [3.594, 10.123, 8.009], [2.75, 7.057, 5.749], [10.029, 7.608, 12.465], [6.493, 6.8, 10.324], [8.937, 10.448, 11.13], [6.418, 1.572, 5.009], [9.166, 7.465, 5.154], [8.134, 2.41, 11.824], [3.431, 10.082, 6.403], [10.021, 4.987, 5.644], [7.791, 7.989, 5.869], [2.642, 0.963, 6.039], [6.151, 4.342, 5.035], [6.517, 0.387, 7.353], [5.396, 6.915, 11.525], [1.341, 6.523, 10.979], [2.63, 5.819, 11.725], [5.098, 9.971, 11.806], [9.66, 3.036, 7.564], [7.251, 5.424, 9.867], [9.029, 7.041, 8.316], [10.364, 6.546, 5.784], [6.956, 3.012, 5.578], [6.589, 1.735, 8.239], [8.534, 3.008, 5.182], [9.867, 3.431, 5.989], [8.264, 7.252, 14.375], [6.581, 1.061, 16.665], [7.341, 9.453, 5.316], [5.628, 8.158, 22.713], [8.02, 9.907, 20.706], [2.82, 1.157, 22.661], [4.276, 3.429, 10.203], [5.299, 2.908, 20.902], [9.437, 1.154, 21.191], [5.627, 1.158, 22.714], [2.771, 9.909, 20.704], [5.054, 8.534, 17.311], [3.723, 1.167, 19.178], [1.532, 4.61, 18.891], [8.087, 3.035, 18.653], [2.631, 2.846, 18.589], [6.772, 9.907, 22.291], [4.355, 6.491, 17.168], [-0.172, 1.152, 16.717], [4.186, 8.158, 21.187], [8.174, 0.652, 16.612], [8.164, 9.811, 18.458], [0.735, 0.901, 12.137], [1.307, 1.184, 18.22], [5.299, 6.407, 20.901], [2.77, 2.909, 20.704], [0.378, 1.154, 22.717], [2.77, 6.411, 20.704], [1.577, 3.299, 16.624], [8.068, 4.659, 22.665], [5.335, 4.509, 17.358], [1.524, 6.405, 22.292], [5.628, 4.659, 22.715], [0.048, 9.906, 20.904], [9.546, 2.968, 17.294], [6.773, 6.407, 22.292], [1.523, 2.906, 22.292], [6.736, 4.67, 18.869], [6.772, 2.907, 22.292], [0.378, 4.656, 22.72], [2.819, 4.658, 22.66], [1.566, 8.257, 18.514], [4.019, 8.219, 19.062], [8.02, 2.909, 20.707], [0.155, 7.902, 17.087], [0.182, 7.98, 15.118], [2.82, 8.158, 22.663], [9.436, 8.155, 21.192], [4.187, 4.659, 21.187], [8.87, 1.151, 19.105], [2.815, 6.227, 13.273], [4.029, 4.68, 19.013], [7.884, 6.352, 18.549], [0.048, 6.406, 20.905], [4.52, 4.544, 15.308], [1.485, 6.286, 16.994], [9.2, 8.051, 19.053], [0.047, 2.906, 20.907], [2.771, 6.416, 18.557], [9.282, 4.72, 19.047], [6.891, 8.033, 18.066], [0.38, 8.156, 22.716], [1.525, 9.904, 22.291], [9.436, 4.655, 21.192], [9.335, 6.365, 17.086], [8.069, 8.158, 22.666], [8.069, 1.156, 22.664], [1.099, 10.818, 15.362], [2.492, 10.092, 18.679], [4.187, 1.159, 21.189], [0.225, 4.672, 17.364], [5.298, 9.908, 20.901], [9.957, 9.769, 17.398], [8.02, 6.41, 20.707], [6.205, 10.384, 17.794], [9.492, 3.731, 11.347], [4.864, 2.846, 12.013], [2.756, 2.048, 12.353], [8.018, 4.104, 14.153], [4.434, 6.518, 14.55], [3.15, 3.327, 15.598], [6.605, 2.595, 17.326], [8.343, 5.731, 15.344], [6.951, 5.584, 16.548], [6.594, 3.927, 12.542], [10.056, 4.742, 15.322], [0.054, 3.576, 9.94], [3.796, 10.558, 14.984], [4.758, 8.493, 15.314], [9.253, 9.726, 13.782], [9.787, 2.051, 14.742], [3.103, 1.565, 10.193], [4.684, 9.967, 10.23], [0.015, 0.502, 13.878], [4.048, 2.896, 17.189]]}, "run_times": ["melt and quench of 2 cells with the learned potential PET-MAD, 64 runs (164 atoms): 2,583 to 5,877 s each on 4 vCPUs (AMD EPYC, Intel Xeon).", "r²SCAN relaxation in VASP, 128 runs (164 atoms): 961 to 6,635 s each on 16 vCPUs (AMD EPYC, Intel Xeon).", "HSE06 single point in VASP, 4 runs (164 atoms): 1,147 to 1,885 s each on 16 vCPUs (AMD EPYC, Intel Xeon)."]}